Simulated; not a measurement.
{"formula": "EuS", "space_group": "Fm-3m", "property": "the electronic and static permittivities, Born charges and optical vibrations at Γ", "method": {"name": "the dielectric response, starting from the crystal as relaxed in HSEsol", "program": "our DFT code", "run_in": "HSEsol", "as_run": ["Our DFT code calculated the response to a field and the vibrations at Γ by perturbation theory in HSEsol, for the relaxed crystal, in its magnetic order."], "by_quantity": ["birefringence: HSEsol, of the electrons alone, at long wavelengths; in size", "refractive index: HSEsol, of the electrons alone, at long wavelengths"], "in_general": "Perturbation theory gives the electronic permittivity and, except in most magnets, the Born charges. Where it can't take the ground state's functional, another stands in. Harmonic vibrations give the ions' part. Against measurements, r²SCAN's electronic permittivity was typically 5% off (HSE06's 2%), at worst 31% high or 66% low, and the top frequency 3%. Across 120 crystals, r²SCAN's static permittivity was typically 4% off below 20, and 21% above. Our DFT code gives the electrons' response and force constants. A repeat uses VASP. Our own scripts take slopes where runs give only forces or Berry phases, impose symmetry and sum rules, find the modes, and apply Gonze and Lee's formulas."}, "values": {"electronic_permittivity": 7.13, "static_permittivity": 14.8, "refractive_index": 2.67, "birefringence": 0, "lowest_optical_vibration_at_Γ_in_cm⁻¹": 179, "highest_vibration_at_Γ_without_the_longitudinal_shift_in_cm⁻¹": 179, "highest_vibration_at_Γ_with_the_longitudinal_shift_in_cm⁻¹": 258}, "structure": {"cell": {"a": 5.892}, "sites": [["Eu", "4a", 0, 0, 0], ["S", "4b", 0.5, 0.5, 0.5]], "relaxed_in": "HSEsol", "starting_structure": "a measured one from the Crystallography Open Database"}, "notes_on_the_results": {"notes": ["Our DFT code calculated the response to a field and the vibrations at Γ by perturbation theory in HSEsol, for the relaxed crystal, in its magnetic order.", "Electronic permittivity ε∞, with the ions held: 7.13. Well below the gap and above the vibrations, the mean gives a refractive index of 2.670.", "Born charges in e, as means over directions: Eu +2.60, S −2.60.", "Static permittivity, with the ions free and the cell held: 14.8. The ions' part comes from the vibration at 179 cm⁻¹, whose kinetic energy is 83% S and 17% Eu.", "Optical vibrations at Γ, without the longitudinal shift, in cm⁻¹: 179* (×3). Those marked * are infrared-active. With the field that a long polar wave brings, the highest frequency in any direction is 258 cm⁻¹."]}, "run_times": {"this_calculation": ["Our DFT code, HSEsol DFPT Γ-point phonons with their ground state (2 atoms, 9×9×9 k-mesh, spin-polarised): 2.8 min on 32 vCPUs (AMD EPYC).", "Our DFT code, HSEsol single point (2 atoms, 6×6×6 k-mesh, spin-polarised): 34 s on 16 vCPUs (Intel Xeon).", "Our DFT code, HSEsol DFPT permittivity and Born charges with their ground state (2 atoms, 6×6×6 k-mesh, 8×8×8 non-uniform k-mesh for the field's response in a reduced basis, 4×4×4 k-mesh for the exact exchange in that response, spin-polarised): 4.3 min on 16 vCPUs (Intel Xeon).", "Together these used 2.8 vCPU-hours."]}}